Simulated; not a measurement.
{"material": "amorphous SiO₂/largely crystalline HfO₂ with an oxide layer of 50% In and 50% Ti", "family": "dipole layers between amorphous silica and largely crystalline hafnia", "design": {"dopant": "In", "codopant": "Ti", "share": 50}, "added_cations_1e14_per_cm2": {"In": 3.63, "Ti": 3.63}, "method": "Learned potentials made this structure. NEP89 quenched the two films, and PET-MAD relaxed them, and then, with every mass set to 25 u, melted the middle of the stack at 5000 K, held it at 3200 K for 4.5 ps, cooled it to 1400 K in 9 ps and then to 100 K, and relaxed it. r²SCAN at 500 eV (PAW, Γ point, dipole correction) then relaxed it for up to 12 steps, towards 0.12 eV/Å. Atoms tagged 0 stayed where the potentials put them, and those tagged 2 moved as one body. The undoped stacks' and crystalline oxides' values were calculated beforehand in the DFT code, with the same PAW files. A threshold shift is the vacuum step of a blank, which is the same stack with a layer of HfO₂, less this stack's.", "check_against_measurements": "This method missed its check: for six elements, differences between mean shifts were 0.32 V off, where 0.25 was allowed and predicting no change gives 0.44. That supports a large change's direction, and not its size. The other quantities are unchecked. No measured shift was compared for In. Measured with Ti alone, in other stacks: about +0.25 V for 1 nm of its oxide (Maeng et al., Applied Physics Letters 96, 082905, 2010).", "limits": "There is no silicon channel, gate metal or fixed charge, and the layer was put at the interface by hand. The potentials have no explicit long-range electrostatics. PET-MAD's energies favour large dipoles more than r²SCAN's do, so it probably exaggerates differences between layers. The slab's free faces can set its gap. The melt's height is fixed by an assumed volume for each oxide, which the added thickness mostly repeats.", "note": "This is one small glass. Its step scatters from glass to glass by 0.6 to 1.2 V, depending on the layer, so only the mean of many is a prediction. A state's shares are as the DFT code divides it among the atoms, and another division would give other shares.", "zero_of_the_shifts": "The blank only adds HfO₂ to HfO₂, which should shift nothing, yet its vacuum step lies 0.26 ± 0.05 V from that of the stack with no layer, for an unknown cause. So the zero of these shifts is unsure by about that much, and those from the blank were mostly more negative than the measured ones. This layer's mean shift is negative from the blank and positive from the stack with no layer, so the calculation doesn't show which way it moves a threshold.", "threshold_shift_of_all_cells_V": {"mean": -0.048, "standard_error": 0.059, "cells": 126, "mean_from_the_stack_with_no_layer": 0.223}, "r2SCAN": {"vacuum_step_hafnia_less_silica_eV": -0.992, "slab_gap_eV": 3.054, "highest_filled_state_shares": {"Si": 0.0, "O": 0.93, "Hf": 0.05, "Ti": 0.0, "In": 0.02}, "lowest_empty_state_shares": {"Si": 0.01, "O": 0.22, "Hf": 0.03, "Ti": 0.7, "In": 0.04}, "threshold_shift_V": 0.03, "largest_force_left_eV_per_angstrom": 0.042, "dopants": {"In": {"effective_coordination_number": 4.65, "oxygen_bond_angstrom": 2.124, "share_of_its_oxygens_on_Si": 0.5, "share_of_its_oxygens_on_Hf": 0.5}, "Ti": {"effective_coordination_number": 4.25, "oxygen_bond_angstrom": 1.86, "share_of_its_oxygens_on_Si": 0.41, "share_of_its_oxygens_on_Hf": 0.65}}, "Si_O_Si_bridges": 39, "oxygens_on_one_Si": 18, "O_O_bonds": 0}, "structure_from_the_learned_potentials": {"cell_angstrom": [10.5, 10.5, 29.0], "elements": "Si O Si O O Si Si O Si O O O O Si O Si O O O O Si O Si O O Si Si Si O O O O Si O O Si O O O Si O O O Si O Si O O O O O O O Si Si O O O O O O O Si Si Si O Si O O Si O O Hf Hf Hf Hf Hf O O O Hf Hf O Hf Hf O O O O O O Hf O O O O O O Hf Hf O Hf O O O O O O Hf O O O Hf O Hf O Hf Hf O O O O O Hf O Hf O O O O O Hf Hf O Hf Hf O O O O O O O O Ti O O O O In Ti O In O Ti O O O In O In Ti O O O O", "tags": "1111001010010000000001011110000101010010101000101011001100011111111100112221222221112211211212121111121211121212221211212212121212211221211121221111111111111111111111", "positions_angstrom": [[7.093, 4.776, 9.058], [4.798, 2.705, 11.896], [0.043, 9.788, 12.085], [6.965, 0.748, 15.431], [0.617, 8.298, 5.743], [5.634, 7.336, 8.424], [5.342, 4.118, 11.359], [6.863, 6.361, 8.873], [6.445, 10.236, 14.204], [8.092, 10.269, 7.82], [0.619, 5.64, 5.879], [4.92, 8.023, 9.744], [3.835, 1.949, 5.253], [0.667, 4.243, 6.709], [4.625, 6.351, 7.598], [8.202, 0.136, 6.225], [4.425, 3.103, 7.494], [7.179, 9.641, 5.413], [0.771, 4.534, 8.308], [8.822, 2.155, 8.454], [4.677, 1.736, 8.333], [5.778, 4.124, 9.795], [8.435, 2.931, 7.087], [2.432, 8.851, 9.538], [8.136, 6.376, 14.106], [2.86, 6.033, 11.594], [3.331, 3.923, 15.242], [1.352, 7.004, 6.339], [7.817, 1.752, 6.102], [5.42, 7.312, 5.252], [9.778, 3.491, 6.387], [0.118, 9.71, 10.452], [3.579, 0.453, 5.896], [9.37, 1.921, 16.545], [2.006, 3.444, 6.276], [3.675, 8.72, 10.542], [9.753, 10.49, 5.745], [1.272, 7.04, 7.973], [4.311, 5.3, 11.744], [5.799, 8.831, 5.818], [3.918, 10.082, 11.421], [2.869, 7.014, 5.791], [1.488, 10.116, 12.695], [7.788, 0.97, 8.868], [6.238, 1.427, 8.657], [0.658, 9.84, 6.241], [8.32, 4.582, 10.107], [2.009, 0.063, 5.686], [0.188, 7.275, 9.877], [0.725, 9.852, 7.85], [7.908, 0.332, 10.334], [6.842, 0.351, 12.762], [3.978, 0.544, 7.474], [3.627, 3.347, 6.099], [0.838, 9.742, 16.103], [2.829, 5.468, 15.131], [5.976, 8.555, 7.411], [4.214, 4.76, 5.5], [7.401, 4.099, 7.61], [3.23, 7.668, 11.786], [4.883, 9.851, 14.354], [3.735, 1.8, 9.634], [8.272, 4.051, 11.653], [1.021, 5.987, 9.167], [8.053, 0.899, 11.837], [1.935, 2.408, 11.656], [0.816, 8.826, 9.269], [6.73, 4.628, 12.176], [4.566, 9.791, 5.335], [4.319, 6.324, 5.995], [9.505, 0.514, 12.426], [2.33, 5.715, 10.076], [6.904, 4.371, 22.217], [9.491, 2.618, 23.315], [4.241, 9.62, 23.308], [7.57, 2.544, 16.196], [9.493, 9.617, 23.313], [8.344, 0.871, 23.741], [5.495, 6.118, 21.732], [2.773, 6.12, 21.928], [1.657, 4.371, 22.219], [5.147, 6.229, 19.69], [6.046, 6.202, 17.856], [8.103, 6.359, 18.413], [9.49, 6.116, 23.314], [5.535, 4.373, 23.692], [8.297, 9.8, 18.606], [1.544, 8.001, 20.096], [0.285, 7.873, 23.681], [5.338, 6.951, 14.805], [9.585, 7.57, 19.156], [1.658, 7.871, 22.211], [3.417, 7.625, 16.96], [8.343, 4.371, 23.743], [0.821, 9.492, 17.722], [0.284, 4.366, 23.689], [6.508, 2.65, 17.797], [1.528, 0.45, 20.035], [5.308, 7.611, 16.606], [10.293, 9.844, 19.536], [4.537, 8.212, 19.48], [6.906, 7.866, 22.213], [4.894, 3.795, 14.942], [2.77, 2.623, 21.931], [6.29, 4.414, 20.047], [2.315, 2.938, 14.416], [8.599, 4.978, 16.896], [0.246, 2.613, 21.733], [5.591, 2.42, 19.527], [8.025, 6.116, 21.921], [9.315, 4.904, 19.445], [5.492, 2.629, 21.732], [6.908, 0.87, 22.213], [2.77, 9.621, 21.92], [10.149, 3.035, 19.731], [5.534, 0.872, 23.68], [0.842, 2.528, 16.19], [6.194, 9.613, 19.409], [8.344, 7.863, 23.741], [7.436, 8.984, 14.567], [8.02, 2.622, 21.927], [3.094, 7.874, 23.738], [1.332, 4.34, 20.137], [4.241, 2.622, 23.318], [3.453, 5.508, 19.047], [1.655, 0.87, 22.214], [1.369, 0.702, 15.747], [3.094, 0.869, 23.739], [10.344, 6.745, 15.239], [0.243, 9.622, 21.728], [5.535, 7.871, 23.684], [8.009, 9.599, 16.696], [1.828, 6.763, 16.129], [3.094, 4.374, 23.748], [4.242, 6.121, 23.317], [0.548, 6.293, 19.571], [5.493, 9.616, 21.725], [6.824, 0.918, 20.176], [6.045, 9.372, 17.32], [3.665, 2.869, 19.296], [0.25, 6.116, 21.734], [1.151, 5.828, 17.732], [0.284, 0.866, 23.687], [8.017, 9.618, 21.931], [2.564, 3.991, 18.598], [8.023, 7.628, 16.798], [1.8, 8.705, 15.227], [9.798, 9.457, 15.586], [1.782, 5.612, 12.645], [6.192, 5.25, 14.207], [3.425, 1.567, 11.355], [4.627, 0.403, 19.178], [0.988, 3.757, 12.963], [9.575, 1.181, 19.686], [9.168, 5.15, 15.217], [9.576, 4.423, 12.447], [6.922, 7.604, 19.975], [2.794, 3.464, 16.741], [3.006, 9.619, 19.489], [0.842, 2.907, 18.167], [3.103, 9.295, 13.554], [9.098, 7.911, 14.357], [7.712, 3.882, 14.729], [0.034, 3.936, 14.973], [9.854, 8.475, 12.814], [7.937, 2.484, 11.683]]}, "structure_after_r2SCAN": {"cell_angstrom": [10.5, 10.5, 29.0], "elements": "Si O Si O O Si Si O Si O O O O Si O Si O O O O Si O Si O O Si Si Si O O O O Si O O Si O O O Si O O O Si O Si O O O O O O O Si Si O O O O O O O Si Si Si O Si O O Si O O Hf Hf Hf Hf Hf O O O Hf Hf O Hf Hf O O O O O O Hf O O O O O O Hf Hf O Hf O O O O O O Hf O O O Hf O Hf O Hf Hf O O O O O Hf O Hf O O O O O Hf Hf O Hf Hf O O O O O O O O Ti O O O O In Ti O In O Ti O O O In O In Ti O O O O", "tags": "1111001010010000000001011110000101010010101000101011001100011111111100112221222221112211211212121111121211121212221211212212121212211221211121221111111111111111111111", "positions_angstrom": [[7.118, 4.777, 9.064], [4.801, 2.715, 11.885], [0.148, 9.764, 12.078], [7.187, 0.526, 15.418], [0.617, 8.298, 5.743], [5.634, 7.336, 8.424], [5.391, 4.114, 11.363], [6.863, 6.361, 8.873], [6.621, 10.064, 14.177], [8.092, 10.269, 7.82], [0.619, 5.64, 5.879], [4.948, 8.02, 9.74], [3.835, 1.949, 5.253], [0.667, 4.243, 6.709], [4.625, 6.351, 7.598], [8.202, 0.136, 6.225], [4.425, 3.103, 7.494], [7.179, 9.641, 5.413], [0.771, 4.534, 8.308], [8.822, 2.155, 8.454], [4.677, 1.736, 8.333], [5.82, 4.099, 9.796], [8.435, 2.931, 7.087], [2.464, 8.816, 9.501], [8.284, 6.218, 14.041], [2.912, 6.024, 11.584], [3.552, 3.716, 15.12], [1.352, 7.004, 6.339], [7.817, 1.752, 6.102], [5.42, 7.312, 5.252], [9.778, 3.491, 6.387], [0.197, 9.716, 10.445], [3.579, 0.453, 5.896], [9.643, 1.668, 16.395], [2.006, 3.444, 6.276], [3.696, 8.714, 10.518], [9.753, 10.49, 5.745], [1.272, 7.04, 7.973], [4.376, 5.322, 11.683], [5.799, 8.831, 5.818], [3.96, 10.073, 11.38], [2.869, 7.014, 5.791], [1.587, 10.122, 12.689], [7.788, 0.97, 8.868], [6.238, 1.427, 8.657], [0.658, 9.84, 6.241], [8.359, 4.578, 10.097], [2.009, 0.063, 5.686], [0.19, 7.269, 9.871], [0.725, 9.852, 7.85], [7.956, 0.322, 10.32], [6.973, 0.277, 12.763], [3.978, 0.544, 7.474], [3.627, 3.347, 6.099], [1.046, 9.526, 15.944], [3.074, 5.279, 15.168], [5.976, 8.555, 7.411], [4.214, 4.76, 5.5], [7.401, 4.099, 7.61], [3.265, 7.657, 11.758], [5.048, 9.738, 14.273], [3.749, 1.793, 9.633], [8.328, 4.028, 11.644], [1.021, 5.986, 9.171], [8.147, 0.865, 11.828], [1.928, 2.362, 11.537], [0.841, 8.815, 9.256], [6.788, 4.589, 12.171], [4.566, 9.791, 5.335], [4.319, 6.324, 5.995], [9.598, 0.476, 12.42], [2.318, 5.699, 10.089], [7.311, 3.926, 22.088], [9.899, 2.173, 23.187], [4.648, 9.176, 23.18], [7.852, 2.339, 16.101], [9.901, 9.173, 23.184], [8.752, 0.427, 23.612], [5.902, 5.674, 21.604], [3.181, 5.675, 21.8], [2.065, 3.926, 22.091], [5.591, 5.679, 19.569], [6.464, 5.879, 17.742], [8.506, 6.125, 18.227], [9.898, 5.672, 23.186], [5.942, 3.929, 23.563], [8.574, 9.434, 18.517], [1.999, 7.51, 19.966], [0.692, 7.428, 23.553], [5.473, 6.783, 15.03], [9.968, 7.259, 19.132], [2.065, 7.427, 22.083], [3.358, 7.649, 17.081], [8.751, 3.926, 23.615], [0.996, 9.177, 17.539], [0.692, 3.922, 23.561], [6.799, 2.286, 17.71], [1.92, -0.067, 19.852], [5.295, 7.324, 16.858], [10.624, 9.477, 19.426], [4.958, 7.703, 19.187], [7.314, 7.421, 22.085], [5.109, 3.62, 14.814], [3.178, 2.178, 21.803], [6.65, 3.935, 19.935], [2.519, 2.81, 14.235], [8.884, 4.668, 16.752], [0.654, 2.168, 21.605], [5.891, 1.938, 19.416], [8.432, 5.672, 21.793], [9.669, 4.548, 19.294], [5.899, 2.184, 21.604], [7.315, 0.426, 22.085], [3.178, 9.177, 21.792], [10.508, 2.673, 19.607], [5.941, 0.428, 23.552], [1.088, 2.286, 16.031], [6.555, 9.179, 19.352], [8.752, 7.419, 23.612], [7.624, 8.796, 14.472], [8.427, 2.178, 21.798], [3.502, 7.43, 23.61], [1.733, 3.95, 19.993], [4.649, 2.178, 23.19], [3.917, 5.082, 18.72], [2.062, 0.426, 22.086], [1.665, 0.466, 15.635], [3.501, 0.424, 23.611], [10.574, 6.515, 15.061], [0.65, 9.177, 21.599], [5.942, 7.426, 23.556], [8.269, 9.35, 16.602], [1.968, 6.574, 16.036], [3.501, 3.929, 23.62], [4.65, 5.677, 23.189], [0.884, 5.899, 19.466], [5.901, 9.172, 21.597], [7.176, 0.499, 20.059], [6.354, 8.96, 17.228], [3.969, 2.411, 19.149], [0.657, 5.671, 21.606], [1.389, 5.519, 17.585], [0.692, 0.421, 23.559], [8.424, 9.173, 21.803], [2.926, 3.576, 18.439], [8.573, 7.391, 16.656], [1.979, 8.485, 15.055], [10.012, 9.318, 15.408], [1.891, 5.582, 12.686], [6.374, 5.162, 14.273], [3.449, 1.556, 11.352], [4.958, -0.084, 19.075], [1.096, 3.707, 12.866], [9.941, 0.82, 19.55], [9.365, 4.936, 15.051], [9.648, 4.407, 12.427], [7.311, 7.168, 19.874], [3.076, 3.117, 16.581], [3.304, 9.059, 19.081], [1.153, 2.573, 18.016], [3.235, 9.272, 13.504], [9.288, 7.741, 14.264], [7.879, 3.696, 14.629], [0.213, 3.695, 14.83], [10.007, 8.395, 12.739], [8.027, 2.453, 11.673]]}, "run_times": ["melt and quench of 2 cells with the learned potential PET-MAD, 64 runs (166 atoms): 2,006 to 6,057 s each on 4 vCPUs (AMD EPYC, Intel Xeon).", "r²SCAN relaxation, 127 runs (166 atoms): 87 to 971 s each on 16 vCPUs (AMD EPYC, Intel Xeon).", "HSE06 single point, 4 runs (166 atoms): 554 to 1,938 s each on 16 vCPUs (AMD EPYC, Intel Xeon)."]}